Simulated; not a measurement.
{"formula": "Ca3Au7Si4", "space_group": "C2/m", "property": "relaxed structure and formation energy", "method": {"name": "r²SCAN", "program": "our DFT code", "known_error": "On alloys and other crystals with few anions or none in our tests, it missed measured formation enthalpies by 0.05 eV per atom and volumes by 1.5% on average. Its competing phases and elements may have used any of our builds. Put on one zero, their energies agreed within 0.13 meV per atom in nine of ten, but about one magnetic run in fifty ended in another state."}, "notes": ["A learned potential took the relaxation's first steps, and DFT finished it. No distortion of lower symmetry was looked for, except any that an order of spins or orbitals brings, so the crystal may be unstable against one.", "The values with spin–orbit coupling rest on a further run, with no atom moved. All the others leave it out. In our tests on six compounds, our DFT code and VASP differed by 0.01 eV per atom on average in the coupling's effect on the formation energy.", "The hull is built from a list of measured and predicted phases of these elements, in the same method. Most of those were relaxed by a learned potential and then loosely by DFT, which in a few left the potential's cell as it was.", "In our tests the cohesive energies of 22 transition metals missed by 0.4 eV per atom on average, and a compound carries its elements' errors in proportion.", "The states at the Fermi level are averaged over about 0.1 eV.", "A label such as Ca1 counts that element's sites, in the structure's order.", "The formation energy is relative to fcc Ca, fcc Au and diamond Si."], "values": {"formation_energy_eV_per_atom": -0.523, "energy_above_hull_meV_per_atom": 41, "cohesive_energy_eV_per_atom": 4.01, "band_gap_eV": 0.0, "states_at_fermi_level_per_eV_per_atom": 0.31, "unenhanced_sommerfeld_coefficient_mJ_per_K2_per_mol_of_atoms": 0.72, "density_g_per_cm3": 10.0, "volume_Å3_per_atom": 19.12, "magnetic_order": "none", "formation_energy_with_spin_orbit_eV_per_atom": -0.543, "band_gap_with_spin_orbit_eV": 0.0, "states_at_fermi_level_with_spin_orbit_per_eV_per_atom": 0.31, "dimensions_of_bonding": 3, "is_polar": false, "nearest_neighbours_Å": {"Au–Si": 2.48, "Ca–Si": 3.07}, "neighbours": {"Ca1": "6 Si (2 at 3.08 and 4 at 3.37 Å) and 10 Au (2 at 3.09, 4 at 3.22 and 4 at 3.61 Å)", "Ca2": "4 Si (2 at 3.07 and 2 at 3.10 Å) and 10 Au at 3.10 to 3.47 Å [1 more Si at 3.54 Å]", "Au1": "2 Si at 2.52 Å (180° apart), 6 Au (2 at 3.07 and 4 at 3.20 Å) and 4 Ca at 3.15 Å", "Au2": "3 Si (2 at 2.48 and 1 at 2.62 Å), 3 Au (2 at 2.91 and 1 at 3.07 Å) and 4 Ca (1 at 3.09, 1 at 3.19 and 2 at 3.20 Å)", "Au3": "4 Si (1 at 2.54, 1 at 2.56 and 2 at 2.79 Å), 1 Au at 2.79 Å and 5 Ca (2 at 3.10, 1 at 3.47 and 2 at 3.61 Å) [2 more Au at 3.22 Å]", "Au4": "3 Si (1 at 2.59 and 2 at 2.62 Å), 5 Au (1 at 2.79, 2 at 2.91 and 2 at 3.20 Å) and 4 Ca (2 at 3.22, 1 at 3.27 and 1 at 3.32 Å)", "Si1": "6 Au at 2.52 to 2.79 Å and 3 Ca (1 at 3.08 and 2 at 3.10 Å)", "Si2": "5 Au at 2.48 to 2.62 Å and 4 Ca (2 at 3.07 and 2 at 3.37 Å) [1 more Ca at 3.54 Å]"}, "shortest_distances_of_other_pairs_Å": {"Si–Si": 3.82}, "lowest_mixture_of_other_formulas": [{"formula": "Ca2Au6Si3", "space_group": "P-62m", "share_of_atoms": 0.786, "formation_energy_eV_per_atom": -0.515, "structure_is_from": "Alexandria"}, {"formula": "CaAuSi", "space_group": "Imm2", "share_of_atoms": 0.214, "formation_energy_eV_per_atom": -0.744, "structure_is_from": "OQMD"}], "energy_above_that_mixture_meV_per_atom": 41}, "structure": {"cell": {"a": 16, "b": 4.306, "c": 9.52, "beta": 125.3}, "sites": [["Ca", "2a", 0, 0, 0], ["Ca", "4i", 0.3243, 0, 0.3321], ["Au", "2c", 0, 0, 0.5], ["Au", "4i", 0.1498, 0, 0.3962], ["Au", "4i", 0.3026, 0, 0.9476], ["Au", "4i", 0.4996, 0, 0.7482], ["Si", "4i", 0.1119, 0, 0.8238], ["Si", "4i", 0.3236, 0, 0.7027]], "relaxed_in": "r²SCAN", "before_relaxation": {"source": "a calculated one from the Alexandria database", "space_group": "C2/m", "cell": {"a": 16.14, "b": 4.333, "c": 9.57, "beta": 125.19}, "sites": [["Ca", "2a", 0, 0, 0], ["Ca", "4i", 0.3238, 0, 0.33], ["Au", "2c", 0, 0, 0.5], ["Au", "4i", 0.1512, 0, 0.3995], ["Au", "4i", 0.3039, 0, 0.95], ["Au", "4i", 0.4984, 0, 0.745], ["Si", "4i", 0.1123, 0, 0.8253], ["Si", "4i", 0.3238, 0, 0.7046]]}}, "notes_on_the_results": {"notes": ["Another structure of this formula, one built by analogy with a form of Ca₃Au₇Ge₄, in space group Imm2, lies 10 meV per atom below the crystal. That structure has a formation energy of −0.533 eV per atom and 19.0 Å³ per atom, and is listed with 14 atoms in its primitive cell. On its own mesh of k-points, that structure's gap is zero in r²SCAN.", "No lower state came from starting with parallel spins."]}, "run_times": {"relaxation_and_ground_state": ["The learned potential PET-MAD, first guess at the structure, which DFT may not use (14 atoms): 13 s on 4 vCPUs (AMD EPYC).", "Our DFT code, r²SCAN single point, 2 runs (14 atoms): 35 s (135 k-points, light settings) and 38 s (40 k-points, spin-polarised) on 4 vCPUs (Intel Xeon).", "Our DFT code, r²SCAN single point, 3 runs (14 atoms): from 18 s (135 k-points, spin-polarised, light settings) to 21 s (400 k-points) on 16 vCPUs (Intel Xeon), summing to 59 s.", "Our DFT code, r²SCAN relaxation, 2 runs (14 atoms): 19 s (144 k-points, 6 steps) and 30 s (400 k-points, 5 steps) on 16 vCPUs (Intel Xeon).", "Our DFT code, r²SCAN single point with band energies (14 atoms, 160 k-points, bands at 241 k-points): 18 s on 16 vCPUs (Intel Xeon).", "Our DFT code, r²SCAN single point with density of states (14 atoms, 81 k-points, 648-point k-mesh for the density of states): 21 s on 16 vCPUs (Intel Xeon).", "Our DFT code, r²SCAN+SOC single point with density of states (14 atoms, 81 k-points, 648-point k-mesh for the density of states): 82 s on 16 vCPUs (Intel Xeon).", "Together these used 67 vCPU-minutes."]}}